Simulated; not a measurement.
{"formula": "CrNiSi", "space_group": "Pnma", "property": "altermagnetism and spin splitting", "method": {"name": "r²SCAN", "program": "dft", "known_error": "Its classing of a given order agreed with a second analysis for all 137 antiferromagnets in our tests, so it is as sure as the calculated order and structure."}, "notes": ["The remaining notes are on the crystal's structure and ground state.", "r²SCAN can give a metal moments that are too large, or that the real one lacks, and can choose the wrong order.", "r²SCAN's large moments on Cr made several metals' volumes over 5% too large in our tests."], "caution": "The crystal's structure or ground state is in some doubt; see the notes after the results.", "values": {"is_altermagnet": false, "largest_spin_moment_within_a_sphere_μB": 2.96, "best_other_order_less_best_altermagnet_meV_per_magnetic_atom": -61}, "structure": {"cell": {"a": 5.879, "b": 3.684, "c": 6.809}, "sites": [["Cr", "4c", 0.0178, 0.25, 0.1773], ["Ni", "4c", 0.1541, 0.25, 0.5623], ["Si", "4c", 0.2741, 0.25, 0.8768]], "relaxed_in": "r²SCAN", "starting_structure": "a calculated one from the Materials Project"}, "ground_state": {"method": "r²SCAN", "program": "dft", "energy_above_hull_meV_per_atom": 0, "magnetic_order": "antiferromagnetic"}, "notes_on_the_results": {"notes": ["In the calculated order, spins are opposed in all of the Cr–Cr pairs at 3.04 Å and in half at 3.10 Å. The real crystal's pattern can be another.", "It isn't an altermagnet, since a translation takes one spin's atoms to the other's, which makes the two spins' bands the same at every k-point. Of the orders that were searched, the best altermagnet lies 61 meV per Cr higher. That compares the best order of each sort on the structure and k-points of the search's rougher runs, and so leaves out what each gains by relaxing.", "The remaining notes are on the crystal's structure and ground state.", "In its magnetic order, a distortion shifts atoms by up to 0.02 Å, which is averaged out in the structure that is given."]}}